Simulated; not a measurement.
{"formula": "C5H3NO5", "space_group": "C2/c", "property": "refractive index and optical absorption", "method": {"name": "r²SCAN+rVV10 by independent particles, moved to HSE06's gap, without excitons, local fields, phonons or spin–orbit coupling", "program": "dft", "known_error": "In our tests on three crystals of molecules or rare-gas atoms the refractive index was 6 to 9% too high, partly because their relaxed cells are denser than the measured ones."}, "notes": ["Local fields, which are strong in a molecule or a molecular ion, would lower the index most along its bonds, and can halve the birefringence, though they hardly changed a carbonate's.", "The onsets rest on HSE06's gap, which is too narrow in such crystals, and leave out excitons, which lower a real edge and so take back much of that error, or reverse it. In our two tests, that gap lay 0.3 and 0.4 eV above the measured edge of absorption.", "Coordinates of k are in the reciprocal axes of the conventional cell.", "The remaining notes are on the crystal's structure and ground state.", "In a crystal of molecules, the gap in r²SCAN+rVV10 was typically 35 to 45% narrower than by G₀W₀ in our tests."], "structure": {"cell": {"a": 21.139, "b": 5.628, "c": 10.333, "beta": 108.18}, "sites": [["C", "8f", 0.0561, 0.2263, 0.1071], ["C", "8f", 0.0995, 0.398, 0.198], ["C", "8f", 0.1259, 0.3941, 0.3372], ["C", "8f", 0.1607, 0.2916, 0.7529], ["C", "8f", 0.1661, 0.4019, 0.8738], ["H", "8f", 0.0078, 0.1473, 0.9243], ["H", "8f", 0.1177, 0.2593, 0.4043], ["H", "8f", 0.195, 0.3436, 0.9741], ["O", "8f", 0.0379, 0.2787, 0.9776], ["O", "8f", 0.0403, 0.0454, 0.157], ["O", "8f", 0.1205, 0.4076, 0.6447], ["O", "8f", 0.1773, 0.0118, 0.6078], ["O", "8f", 0.23, 0.018, 0.3252], ["N", "8f", 0.1912, 0.0825, 0.7261]], "relaxed_in": "r²SCAN+rVV10", "starting_structure": "a measured one from the Crystallography Open Database"}, "values": {"refractive_index_at_long_wavelengths": 1.83, "electronic_permittivity": 3.34, "refractive_index_at_589_nm": 1.94, "refractive_index_at_589_nm_by_polarisation": {"at 18° from a": 1.71, "at 36° from c": 1.96, "along b": 2.12}, "birefringence_at_long_wavelengths": 0.313, "birefringence_at_589_nm": 0.413, "abbe_number": 8.0, "onset_of_direct_absorption_at_1_per_μm_eV": 3.3, "onset_above_band_gap_eV": 0.0, "onset_of_direct_absorption_at_10_per_μm_eV": 3.32, "direct_absorption_at_589_nm_per_μm": 0, "efficiency_of_an_ideal_solar_cell_0.5_μm_thick_by_direct_absorption_percent": 2.3}, "ground_state": {"method": "r²SCAN+rVV10", "program": "dft", "energy_above_hull_meV_per_atom": 466, "magnetic_order": "none"}, "notes_on_the_results": {"notes": ["Every transition is moved up by 0.77 eV, which makes the least direct gap 3.30 eV, as in HSE06. That is also its band gap.", "The transition across r²SCAN+rVV10's least direct gap, at the zone-boundary point k = (1, 0, 0), is weak: its Kane energy 2|p|²/m is 0.45 eV, as a mean over polarisations. The first transition at that point whose mean Kane energy is 1 eV or more lies 0.10 eV higher. But absorption is strong just above that gap, so the transition across the least direct gap doesn't describe the edge.", "Some polarisation reaches 1 per μm at 3.30 eV, and at 3.89 eV all of them do, a spread of 0.59 eV.", "Up to 10 eV, the mean ε₂, smoothed, has 6 peaks, of which the lowest in energy and the most prominent are 5.6 at 3.6 eV, 4.3 at 5.4 eV, 1.7 at 7.2 eV and 2.0 at 8.9 eV.", "The remaining notes are on the crystal's structure and ground state.", "Its volume ends 5% smaller than in the measured structure from which it began. The calculation leaves out thermal and zero-point expansion."]}, "run_times": {"this_property": ["HSE06 single point with band energies (56 atoms, 16 k-points, bands at 1 k-point): 5.2 min on 16 vCPUs (AMD EPYC).", "r²SCAN+rVV10 single point with independent-particle optics, 2 runs (56 atoms, 36 k-points): 29 s (1 k-point for the optics, 80 empty bands) and 8.2 min (139 empty bands) on 16 vCPUs (AMD EPYC).", "Together these used 3.7 vCPU-hours."]}}